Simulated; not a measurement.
{"formula": "VBO4", "space_group": "P-1", "property": "relaxed structure and formation energy", "method": {"name": "r²SCAN", "program": "dft", "known_error": "On oxides and halides in our tests, it missed measured formation enthalpies by 0.07 eV per atom and volumes by 1% on average. Its competing phases and elements may have used any of our builds. Put on one zero, their energies agreed within 0.13 meV per atom in nine of ten, but about one magnetic run in fifty ended in another state."}, "notes": ["The hull is built from a list of measured and predicted phases of these elements, in the same method. Most of those were relaxed by a learned potential and then loosely by DFT, which in a few left the potential's cell as it was.", "In our tests the cohesive energies of 22 transition metals missed by 0.4 eV per atom on average, and a compound carries its elements' errors in proportion.", "A label such as V1 counts that element's sites, in the structure's order.", "The formation energy is relative to bcc V, α-rhombohedral B and O₂ molecules.", "The relaxed crystal is itself among the listed phases, one from the Materials Project.", "In our tests on thirteen oxides of pentavalent V, the gap in r²SCAN was from 13% narrower than the measured one to 30% wider, and more often wider."], "values": {"formation_energy_eV_per_atom": -2.458, "energy_above_hull_meV_per_atom": 47, "cohesive_energy_eV_per_atom": 6.16, "band_gap_eV": 2.97, "gap_is_direct": false, "least_direct_gap_eV": 3.01, "density_g_per_cm3": 2.94, "volume_Å3_per_atom": 11.83, "magnetic_order": "none", "dimensions_of_bonding": 3, "is_polar": false, "nearest_neighbours_Å": {"B–O": 1.44, "V–O": 1.69}, "neighbours": {"V1, V2 and V3": "4 O at 1.69 to 1.75 Å [VO₄ tetrahedron, angles 103 to 116°]", "B1, B2 and B3": "4 O at 1.44 to 1.50 Å", "O1, O2, O3, O4, O5, O6, O7, O8, O9, O10, O11 and O12": "1 B at 1.44 to 1.50 Å and 1 V at 1.69 to 1.75 Å (B–O–V 123 to 170°)"}, "shortest_distances_of_other_pairs_Å": {"V–V": 3.83}, "lowest_mixture_of_other_formulas": [{"formula": "V2O5", "space_group": "P4/n", "share_of_atoms": 0.583, "formation_energy_eV_per_atom": -2.478, "structure_is_from": "our own calculations"}, {"formula": "B2O3", "space_group": "P3_121", "share_of_atoms": 0.417, "formation_energy_eV_per_atom": -2.544, "structure_is_from": "the Materials Project"}], "energy_above_that_mixture_meV_per_atom": 47}, "structure": {"cell": {"a": 7.872, "b": 7.894, "c": 8.219, "alpha": 106.56, "beta": 116.89, "gamma": 93.32}, "sites": [["V", "2i", -0.0034, 0.3497, 0.2343], ["V", "2i", 0.3087, 0.1876, 0.9009], ["V", "2i", 0.4314, 0.7805, 0.5337], ["B", "2i", 0.0041, 0.7424, 0.4332], ["B", "2i", 0.3165, 0.9262, 0.1031], ["B", "2i", 0.3927, 0.4595, 0.2462], ["O", "2i", -0.0088, 0.2354, 0.3808], ["O", "2i", 0.0614, 0.4512, 0.6879], ["O", "2i", 0.1317, 0.1604, 0.6702], ["O", "2i", 0.1594, 0.7671, 0.0117], ["O", "2i", 0.2003, 0.8115, 0.4696], ["O", "2i", 0.2238, 0.4027, 0.2663], ["O", "2i", 0.2391, 0.0522, 0.9975], ["O", "2i", 0.344, 0.4076, 0.0447], ["O", "2i", 0.387, 0.0221, 0.3112], ["O", "2i", 0.4676, 0.6535, 0.3469], ["O", "2i", 0.4587, 0.6436, 0.6649], ["O", "2i", 0.4808, 0.867, 0.0823]], "relaxed_in": "r²SCAN", "before_relaxation": {"source": "a calculated one from the Alexandria database", "space_group": "P-1", "cell": {"a": 8.149, "b": 8.163, "c": 8.549, "alpha": 108.31, "beta": 118.34, "gamma": 91.54}, "sites": [["V", "2i", 0.0016, 0.3461, 0.2372], ["V", "2i", 0.3095, 0.19, 0.8993], ["V", "2i", 0.4237, 0.773, 0.5423], ["B", "2i", 0.0002, 0.736, 0.4342], ["B", "2i", 0.32, 0.9293, 0.0947], ["B", "2i", 0.3839, 0.4578, 0.2463], ["O", "2i", 0.0055, 0.245, 0.3905], ["O", "2i", 0.0574, 0.4534, 0.691], ["O", "2i", 0.1324, 0.1685, 0.6696], ["O", "2i", 0.1596, 0.7816, 0.0068], ["O", "2i", 0.1959, 0.8085, 0.4866], ["O", "2i", 0.2229, 0.392, 0.2616], ["O", "2i", 0.2479, 0.0477, 0.985], ["O", "2i", 0.3347, 0.4056, 0.048], ["O", "2i", 0.3933, 0.0345, 0.2997], ["O", "2i", 0.4442, 0.65, 0.345], ["O", "2i", 0.4572, 0.6313, 0.6629], ["O", "2i", 0.4761, 0.8552, 0.0775]]}}, "notes_on_the_results": {"notes": ["DFT reaches this structure both by itself and after a learned potential has taken the relaxation's first steps. No distortion of lower symmetry was looked for, except any that an order of spins or orbitals brings, so the crystal may be unstable against one.", "Through its 4 O, each V shares corners with 4 B. Through its 4 O, each B shares corners with 4 V.", "Another structure of this formula, one from the Materials Project in space group I-4, lies 30 meV per atom below the crystal. That structure has a formation energy of −2.488 eV per atom and 14.0 Å³ per atom, and is listed with 6 atoms in its primitive cell. On its own mesh of k-points, that structure's gap is 3.3 eV in r²SCAN.", "The V₂O₅ in the mixture lies 12 meV per atom below a measured form, which is in space group Pmmn (COD 2020756).", "No moments survive from a start with parallel spins.", "The band gap is indirect, from Γ to the zone-boundary point k = (0, 0.5, −0.5). The least direct gap lies at the zone-boundary point k = (0, 0.5, −0.5). Here k is in the reciprocal axes of the conventional cell."]}, "run_times": {"relaxation_and_ground_state": ["The learned potential PET-OMat, first guess at the structure, which DFT may not use (36 atoms): 13 s on 4 vCPUs (Intel Xeon).", "r²SCAN single point, 3 runs (36 atoms): from 14 s (3×3×3 k-mesh, spin-polarised) to 16 s (100 k-points) on 16 vCPUs, summing to 45 s.", "r²SCAN relaxation, 3 runs (36 atoms): from 7 s (3×3×3 k-mesh, 2 steps) to 16 s (18 k-points, 7 steps) on 16 vCPUs, summing to 38 s.", "r²SCAN single point with band energies, 2 runs (36 atoms, 3×3×3 k-mesh): 23 s (bands at 30 k-points) and 30 s (bands at 124 k-points) on 16 vCPUs.", "Together these used 37 vCPU-minutes."]}}